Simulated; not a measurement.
{"formula": "SrLaFeO4", "space_group": "I4mm", "property": "relaxed structure and formation energy", "method": {"name": "r²SCAN+U (U = 2.5 eV on Fe)", "program": "dft", "known_error": "On oxides and halides with a U in our tests, it missed measured formation enthalpies by 0.03 eV per atom and volumes by 1% on average. Its competing phases and elements may have used any of our builds. Put on one zero, their energies agreed within 0.13 meV per atom in nine of ten, but about one magnetic run in fifty ended in another state."}, "notes": ["The hull is built from a list of measured and predicted phases of these elements, in the same method. Most of those were relaxed by a learned potential and then loosely by DFT, which in a few left the potential's cell as it was.", "The energies of the metals with a U, and of O₂, F₂ and Cl₂, each have a shift that is fitted to measured formation enthalpies.", "A label such as O1 counts that element's sites, in the structure's order.", "The formation energy is relative to fcc Sr (ferromagnetic in r²SCAN, unlike the real metal; the moments lower that metal by about 8 meV per Sr atom), double hcp La, Fe's fitted energy and O₂'s fitted energy.", "The relaxed crystal is itself among the listed phases, one from the Materials Project.", "Its gap is called direct or indirect in the zone of the magnetic cell, which is twice as large as the crystal's primitive cell and folds its bands.", "In our tests on oxides, the gap in r²SCAN with a U missed measured ones by 0.5 eV on average, and was about as often too wide as too narrow.", "r²SCAN+U can choose the wrong magnetic order, or give one to a crystal that really has none."], "caution": "Some of these results are doubtful; see the notes after them.", "structure": {"cell": {"a": 3.885, "c": 12.613}, "sites": [["Sr", "2a", 0, 0, 0], ["La", "2a", 0, 0, 0.2836], ["Fe", "2a", 0, 0, 0.6361], ["O", "2a", 0, 0, 0.4713], ["O", "2a", 0, 0, 0.8092], ["O", "4b", 0, 0.5, 0.1477]], "relaxed_in": "r²SCAN+U (U = 2.5 eV on Fe)", "before_relaxation": {"source": "a calculated one from the Materials Project", "space_group": "I4mm", "cell": {"a": 3.937, "c": 12.604}, "sites": [["Sr", "2a", 0, 0, 0], ["La", "2a", 0, 0, 0.2837], ["Fe", "2a", 0, 0, 0.6378], ["O", "2a", 0, 0, 0.4694], ["O", "2a", 0, 0, 0.8085], ["O", "4b", 0, 0.5, 0.1473]]}}, "values": {"formation_energy_eV_per_atom": -2.916, "energy_above_hull_meV_per_atom": 11, "band_gap_eV": 2.62, "gap_is_direct": true, "least_direct_gap_eV": 2.62, "density_g_per_cm3": 6.04, "volume_Å3_per_atom": 13.6, "magnetic_order": "antiferromagnetic", "kind_of_order_is_decided_in_this_method": true, "net_moment_μB_per_formula_unit": 0.0, "dimensions_of_bonding": 3, "is_polar": true, "nearest_neighbours_Å": {"Fe–O": 1.95, "La–O": 2.37, "Sr–O": 2.41}, "neighbours": {"Sr": "9 O (1 at 2.41, 4 at 2.69 and 4 at 2.77 Å)", "La": "9 O (1 at 2.37, 4 at 2.59 and 4 at 2.77 Å)", "Fe": "6 O (4 at 1.95, 1 at 2.08 and 1 at 2.18 Å) [FeO₆ octahedron, uneven bonds, angles 86 to 94°]", "O1": "1 Fe at 2.08 Å, 1 La at 2.37 Å and 4 Sr at 2.77 Å", "O2": "1 Fe at 2.18 Å, 1 Sr at 2.41 Å and 4 La at 2.77 Å", "O3": "2 Fe at 1.95 Å (171° apart), 2 La at 2.59 Å and 2 Sr at 2.69 Å"}, "shortest_distances_of_other_pairs_Å": {"Sr–Fe": 3.24, "La–Fe": 3.32, "Sr–La": 3.58, "Sr–Sr": 3.88, "La–La": 3.88, "Fe–Fe": 3.88}, "lowest_mixture_of_other_formulas": [{"formula": "Sr3Fe2O6", "space_group": "I4/mmm", "share_of_atoms": 0.524, "formation_energy_eV_per_atom": -2.55, "structure_is_from": "the Materials Project"}, {"formula": "La2O3", "space_group": "P-3m1", "share_of_atoms": 0.238, "formation_energy_eV_per_atom": -3.771, "structure_is_from": "the Materials Project"}, {"formula": "LaFeO3", "space_group": "Pnma", "share_of_atoms": 0.238, "formation_energy_eV_per_atom": -2.848, "structure_is_from": "the Materials Project"}], "energy_above_that_mixture_meV_per_atom": -5}, "notes_on_the_results": {"notes": ["A learned potential took the relaxation's first steps, and DFT finished it. Its relaxation looked for no distortion of lower symmetry, except any that an order of spins or orbitals brings. A separate calculation of its harmonic phonons, in the same method, gave an imaginary mode. That may mean that the crystal would distort at 0 K, but in a metal or a magnet it can also be only an error of that calculation. These values are for the structure as given.", "Through its 9 O, Sr shares faces with 4 Sr, 1 La and 4 Fe, edges with 4 La, and corners with 4 Sr, 4 La and 1 Fe. Through its 9 O, La shares faces with 1 Sr, 4 La and 4 Fe, edges with 4 Sr, and corners with 4 Sr, 4 La and 1 Fe. Through its 6 O, Fe shares faces with 4 Sr and 4 La, and corners with 1 Sr, 1 La and 4 Fe (Fe–O–Fe 171°).", "The crystal lies 11 meV per atom above another structure of this formula, one from our own calculations in space group P4/nmm. That structure has a formation energy of −2.927 eV per atom and 13.8 Å³ per atom, and is listed with 14 atoms in its primitive cell. On its own mesh of k-points, that structure's gap is 2.9 eV in r²SCAN+U (a full calculation may find another magnetic order, and a gap that differs by about 1 eV).", "Occupations of the d shells' natural orbitals, out of 1 for each spin, with U = 2.5 eV on Fe: Fe, majority 1.00 × 3, 0.99, 0.98 and minority 0.30, 0.27, 0.11, 0.10 × 2."]}, "run_times": {"relaxation_and_ground_state": ["r²SCAN+U single point, 10 runs (spin-polarised): from 7 s (7 atoms, 100 k-points) to 20 s (14 atoms, 128 k-points, light settings) on 4 vCPUs (AMD EPYC), summing to 2.1 min.", "r²SCAN+U single point, 2 runs (14 atoms, spin-polarised): 9 s (144 k-points, light settings) and 11 s (200 k-points) on 16 vCPUs (AMD EPYC).", "r²SCAN+U search for the lowest filling of the orbitals (7 atoms, 32 k-points, spin-polarised, light settings): 9 s on 4 vCPUs (AMD EPYC).", "r²SCAN+U relaxation (7 atoms, 243 k-points, spin-polarised, 6 steps): 22 s on 4 vCPUs (AMD EPYC).", "r²SCAN+U relaxation (14 atoms, 48 k-points, spin-polarised, 6 steps): 12 s on 16 vCPUs (AMD EPYC).", "r²SCAN+U single point (7 atoms, 243 k-points, light settings): 8 s on 4 vCPUs (AMD EPYC).", "r²SCAN+U single point with band energies, 2 runs (14 atoms, 200 k-points, spin-polarised): 11 s (bands at 17 k-points) and 17 s (bands at 63 k-points) on 16 vCPUs (AMD EPYC).", "Together these used 27 vCPU-minutes."]}}